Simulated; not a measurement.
{"formula": "FrTl4Br5", "space_group": "Immm", "property": "effective masses", "method": {"name": "r²SCAN+rVV10 without spin–orbit coupling or phonons, as the bare bands' conductivity masses, averaged over each edge's carriers at 300 K", "program": "The DFT code and BoltzTraP2 26.3.1", "known_error": "Without spin–orbit coupling, masses in compounds of Tl, Pb, Bi, Po or At can be far off, and in our tests on two lead chalcogenides were about four times the measured ones or more."}, "notes": ["A carrier's mass is the harmonic mean over directions.", "The distance to the next band is the least at one k-point, among the states within 0.1 eV of the edge.", "Spin–orbit coupling on its heavy atoms can change the masses markedly.", "Coordinates of k are in the reciprocal axes of the conventional cell.", "The remaining notes are on the crystal's structure and ground state.", "Nearly all the compounds of Fr from which the hull is built are copies of like elements' compounds, so a missing competing phase is likelier than usual.", "Without spin–orbit coupling, the gap in r²SCAN+rVV10 of a halide of Tl or Pb is typically about 10% too narrow.", "With spin–orbit coupling a gap in r²SCAN+rVV10 is usually too narrow, so it needn't be nearer the real one than the gap without."], "values": {"electron_mass_mₑ": 0.49, "electron_masses_by_direction_mₑ": {"along a": 0.4, "along b": 0.42, "along c": 0.8}, "electron_density_of_states_mass_mₑ": 0.75, "effective_density_of_conduction_states_at_300_K_per_cm3": 1.6e+19, "conduction_bottom_at": "near k = (0, 0.43, 1)", "distance_to_the_next_conduction_band_eV": 0.15, "hole_mass_mₑ": 0.86, "hole_masses_by_direction_mₑ": {"along b": 0.64, "along a": 0.66, "along c": 2.6}, "hole_density_of_states_mass_mₑ": 1.4, "effective_density_of_valence_states_at_300_K_per_cm3": 3.9e+19, "valence_top_at": "zone-boundary point k = (0.5, 0.5, 0.5)", "distance_to_the_next_valence_band_eV": 0.21}, "structure": {"cell": {"a": 4.734, "b": 6.795, "c": 23.975}, "sites": [["Fr", "2a", 0, 0, 0], ["Tl", "4i", 0, 0, 0.2072], ["Tl", "4i", 0, 0, 0.3985], ["Br", "2d", 0.5, 0, 0.5], ["Br", "4j", 0.5, 0, 0.1144], ["Br", "4j", 0.5, 0, 0.3055]], "relaxed_in": "r²SCAN+rVV10", "starting_structure": "a guess, made by putting other elements into another crystal's structure, with its cell estimated from like compounds, by learned potentials and a fit to DFT's volumes"}, "ground_state": {"method": "r²SCAN+rVV10", "program": "dft", "energy_above_hull_meV_per_atom": 52, "magnetic_order": "none"}, "run_times": {"this_property": ["r²SCAN+rVV10 single point with band energies, 5 runs (10 atoms, 25 k-points): from 18 s (bands at 40 k-points) to 58 s (bands at 320 k-points) on 16 vCPUs (Intel Xeon), summing to 3.0 min.", "BoltzTraP2, band interpolation and Boltzmann transport (10 atoms, 4 bands, 351 irreducible k-points): 6 s on 4 vCPUs (AMD EPYC).", "Together these used 49 vCPU-minutes."]}}